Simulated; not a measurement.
{"case": "H as an interstitial at the interface of TiSi(001) on Si(111)", "method": "The results below are calculated by density functional theory, and not measured. Each follows the name of its functional. The learned potential PET-MAD relaxed 224 starting structures. From its lowest, the roomiest holes, forms found in other regions and displacements of the best, r²SCAN in our DFT code (PAW, 500 eV, Gaussian smearing of 0.1 eV) relaxed 27 to 0.02 eV/Å on a shifted 3×3 k-mesh, and gave the listed sites' values on 6×6. The slab has a dipole correction. Its two ends are held, at the distance that PET-MAD's relaxation or else the clean cell gave, unless r²SCAN's stress across it was over 0.3 GPa and so reset that. HSE06, also in our DFT code, ran on the whole cell at r²SCAN's structures. Its value is its difference from r²SCAN on 4×4, added to r²SCAN's. Taking that on 3×3 instead moves the energies and shifts that are given by up to 0.01 eV. For 3 of HSE06's sites our DFT code warned that a state with a gap or unpaired electrons might lie lower, which wasn't pursued. Band edges are the bulk crystal's in the same functional, placed in the cell by the potential at its atoms. For the lower density, only each region's lowest site, and any undistorted rival of a distorted one, were relaxed again by r²SCAN in a wider cell, with spin where they had it and values on 3×3. The meshes leave a change of under about 0.03 eV between the densities unresolved. A site has spin only where a moment is given. Nothing has spin–orbit coupling.", "check_against_measurements": "This method failed its check against measurements: r²SCAN missed 14 segregation and partition energies at silicides and germanides by 0.46 eV (root mean square), against 0.28 eV for guessing zero, though nearly all of those rest on one study each and about half weren't at equilibrium. Its shifts at the lowest site missed 22 measured changes in the effective barrier, mostly at unknown densities of dopant, by 0.26 eV, against 0.29 eV for guessing no change, and had the right sign for only 11 of the 15 that were 0.1 eV or more. No measurement tested the segregation energy from the semiconductor's interior, which site is lowest, the barriers themselves, or any value in HSE06 or at the lower density.", "numerical_checks": "In 24 cases at contacts, r²SCAN single points in VASP came within 0.08 eV of our DFT code's for one segregation energy each and any shift, and a finer k-mesh moved those by up to 0.04 eV. A longer search found no lower site for that energy but for a form of Se in Si that only a dense sheet can take. A slab thinner by a fifth moved four dopants' energies at one contact by up to 0.07 eV from the semiconductor's interior and 0.13 eV from the metal's.", "limits": "This is one ordered interface at 0 K, with one dopant atom in each cell. It has no steps, dislocations, vacancies, clusters or second phases, which can dominate a real sample, and nothing tests whether so much of the dopant would dissolve.", "interface": "Calculated figures here are r²SCAN's, unless another method is named. TiSi (FeB type, space group Pnma, with a = 6.51, b = 3.63 and c = 4.99 Å before straining) is laid with its (001) face on Si(111), and its [0 1 0] direction along the semiconductor's [1 0 −1]. The semiconductor has r²SCAN's own lattice, and the contact is strained to fit it, by +6.0% along that direction and +2.5% across it. That leaves it under a mean tension of 7.7 GPa, which a relaxed film lacks. That stress lowers a dopant's energy inside the contact by about 0.24 eV for each 5 Å³ that it adds, and does the opposite for one that shrinks the crystal. This orientation was picked because it fits a small cell, and needn't be the one in which a real film grows. The Si ends in a plane of 4 Si. The next plane has 2 Ti and 2 Si, and the one over it 2 Ti and 2 Si. The bonds from the semiconductor to the contact, up to 1.2 times the sum of the covalent radii, are 10 Si–Ti of 2.65 to 2.97 Å and 2 Si–Si of 2.34 Å. The slab has 29 Å of the semiconductor under 16 Å of the contact. The contact's far face is held on the strained crystal's sites, and is bare. Hydrogen closes every bond of the semiconductor's far face. The learned potential PET-MAD searched over where each crystal ends and how the two lie, with single atoms of Ti and Si added or removed, and r²SCAN relaxed 4 of its lowest structures. The lowest of those was taken. Short anneals with that potential then found no lower arrangement of the same atoms. The search may have missed a lower structure, and kept only abrupt ones, so any mixing or further reaction of the two crystals is left out. The structure wasn't compared with a measured one.", "definitions": "The segregation energy is that of the cell with H on the lowest site found at the interface, less that with it on the lowest found in one side's interior, both as an interstitial. It is negative where the dopant prefers the interface, which reaches from about 3.0 Å under the boundary to 3.8 Å over it. The boundary is the height at which Si, below, meets TiSi. The energies in sites count from that lowest site at the interface. Every cell is neutral and has one dopant, so in an interior too the dopants form a sheet. Its carriers can pass to the other side, 1 to 2 nm away, so that reference isn't a bulk crystal's at a set Fermi level. The shift is the doped cell's barrier for electrons less the clean cell's, from the electrostatic potential at the deep atoms of each side, so that it includes any band bending in the first 1 to 2 nm. The barrier for holes changes by as much the other way. A barrier lies between the Fermi level and a band edge of bulk Si, and is negative where the Fermi level is in that band. H was also tried in place of Si or Ti, with DFT only where the potential put that near the lowest. Sites that replace different atoms are compared at the chemical potentials that the crystals Si and TiSi set.", "warnings": ["In r²SCAN the fit leaves TiSi under a mean tension of 7.7 GPa, which can move a misfitting dopant's energy there by tenths of an eV from a relaxed film's."], "dopant_density_in_1e14_per_cm2": 1.95, "segregation_energy_eV": {"from the interior of Si": {"r2SCAN": -1.36, "HSE06": -1.48}, "from the interior of TiSi": {"r2SCAN": 0.01, "HSE06": -0.01}}, "electron_barrier_shift_eV": {"r2SCAN": -0.03, "HSE06": -0.03}, "lowest_site_at_the_interface": {"relaxed_in": "r2SCAN", "place": "the interface", "sort": "as an interstitial", "height_over_the_boundary_A": 4.5, "neighbours": "3 Ti at 1.88 to 1.95 Å"}, "partition_energy_eV": {"inside TiSi less inside Si": {"r2SCAN": -1.37, "HSE06": -1.47}}, "barriers_eV": {"r2SCAN": {"clean": {"for electrons": 0.24, "for holes": 0.53}, "doped": {"for electrons": 0.21, "for holes": 0.56}}, "HSE06": {"clean": {"for electrons": 0.35, "for holes": 0.8}, "doped": {"for electrons": 0.32, "for holes": 0.83}}}, "at_a_lower_density_in_r2SCAN": {"dopant_density_in_1e14_per_cm2": 0.49, "segregation_energy_eV": {"from the interior of Si": -1.47, "from the interior of TiSi": -0.01}, "electron_barrier_shift_eV": -0.01, "neighbours_at_the_interface": "4 Ti at 1.94 to 2.10 Å"}, "sites": [{"relaxed_in": "r2SCAN", "place": "the interior of Si", "sort": "as an interstitial", "height_over_the_boundary_A": -14.0, "neighbours": "2 Si at 1.59 to 1.60 Å", "counts_as_the_interface": false, "energy_eV": {"r2SCAN": 1.45}, "raises_the_upper_ends_levels_against_the_lowers_by_eV": {"r2SCAN": 0.28}}, {"relaxed_in": "r2SCAN", "place": "the interior of Si", "sort": "as an interstitial", "height_over_the_boundary_A": -12.4, "neighbours": "2 Si at 1.63 Å", "counts_as_the_interface": false, "energy_eV": {"r2SCAN": 1.36, "HSE06": 1.48}, "raises_the_upper_ends_levels_against_the_lowers_by_eV": {"r2SCAN": 0.2}}, {"relaxed_in": "r2SCAN", "place": "the interface", "sort": "as an interstitial", "height_over_the_boundary_A": 1.0, "neighbours": "1 Si at 1.66 Å and 2 Ti at 2.06 Å", "counts_as_the_interface": true, "energy_eV": {"r2SCAN": 0.07}, "electron_barrier_shift_eV": {"r2SCAN": -0.08}}, {"relaxed_in": "r2SCAN", "place": "the interface", "sort": "as an interstitial", "height_over_the_boundary_A": 1.9, "neighbours": "1 Si at 1.73 Å and 3 Ti at 1.90 to 2.04 Å", "counts_as_the_interface": true, "energy_eV": {"r2SCAN": 0.08}, "electron_barrier_shift_eV": {"r2SCAN": -0.08}}, {"relaxed_in": "r2SCAN", "place": "the interface", "sort": "as an interstitial", "height_over_the_boundary_A": 3.2, "neighbours": "1 Si at 1.82 Å and 3 Ti at 1.90 to 2.01 Å", "counts_as_the_interface": true, "energy_eV": {"r2SCAN": 0.03, "HSE06": 0.02}, "electron_barrier_shift_eV": {"r2SCAN": -0.04, "HSE06": -0.05}}, {"relaxed_in": "r2SCAN", "place": "the interface", "sort": "as an interstitial", "height_over_the_boundary_A": 4.5, "neighbours": "3 Ti at 1.88 to 1.95 Å", "counts_as_the_interface": true, "energy_eV": {"r2SCAN": 0.0, "HSE06": 0.0}, "electron_barrier_shift_eV": {"r2SCAN": -0.03, "HSE06": -0.03}}, {"relaxed_in": "r2SCAN", "place": "the interior of TiSi", "sort": "as an interstitial", "height_over_the_boundary_A": 6.9, "neighbours": "3 Ti at 1.89 to 1.97 Å and 1 Si at 1.91 Å", "counts_as_the_interface": false, "energy_eV": {"r2SCAN": 0.01}}, {"relaxed_in": "r2SCAN", "place": "the interior of TiSi", "sort": "as an interstitial", "height_over_the_boundary_A": 7.2, "neighbours": "4 Ti at 1.98 to 2.11 Å", "counts_as_the_interface": false, "energy_eV": {"r2SCAN": -0.01, "HSE06": 0.01}}], "change_in_an_electrons_potential_energy": {"about": "In r²SCAN, with the dopant on that lowest site: the median over the other atoms in slices of 4 Å, against the deep atoms of Si.", "height_over_the_boundary_A": [-30, -27, -22, -18, -14, -10, -5, -1, 2, 6, 10, 14, 17], "eV": [0.0, 0.0, 0.0, 0.0, 0.0, 0.0, 0.0, 0.0, -0.01, -0.03, 0.02, 0.04, 0.04]}, "structures": {"about": "Cartesian positions in Å, both relaxed in r²SCAN. The doped one has the lowest site at the interface, and began from PET-MAD's relaxed structure. Atoms count from 1.", "cell": [[7.6993, 0.0, 0.0], [-3.8496, 6.6678, 0.0], [0.0, 0.0, 61.125]], "boundary_z": 38.04, "held_atoms": [1, 2, 8, 9, 15, 16, 22, 23, 29, 30, 31, 32, 119, 120, 121, 122, 137, 138, 139, 140], "clean": ["Si -1.911 3.332 7.995", "Si 0.014 4.444 8.755", "Si 0.013 4.444 11.110", "Si 1.937 5.555 11.896", "Si 1.936 5.555 14.253", "Si -3.839 6.666 15.039", "Si -3.840 6.666 17.397", "Si -3.835 6.666 7.995", "Si 1.939 1.110 8.755", "Si 1.938 1.110 11.110", "Si 3.862 2.221 11.897", "Si 3.861 2.221 14.253", "Si -1.914 3.333 15.040", "Si -1.915 3.333 17.397", "Si 1.939 3.333 7.995", "Si 3.864 4.444 8.755", "Si 3.862 4.443 11.110", "Si -1.913 5.555 11.896", "Si -1.914 5.555 14.253", "Si 0.011 6.666 15.040", "Si 0.010 6.666 17.397", "Si 0.014 6.666 7.995", "Si 5.788 1.110 8.754", "Si 5.787 1.110 11.109", "Si 0.012 2.221 11.896", "Si 0.011 2.221 14.253", "Si 1.935 3.333 15.039", "Si 1.934 3.333 17.397", "H -1.911 3.333 6.500", "H -3.835 6.666 6.500", "H 1.939 3.333 6.500", "H 0.014 6.666 6.500", "Si 1.934 1.110 18.183", "Si 1.933 1.110 20.540", "Si 3.857 2.221 21.327", "Si 3.856 2.220 23.685", "Si -1.919 3.334 24.468", "Si -1.919 3.334 26.824", "Si 0.005 4.440 27.617", "Si 0.004 4.436 29.976", "Si 1.928 5.563 30.738", "Si 0.009 4.444 18.184", "Si 0.008 4.444 20.542", "Si 1.932 5.556 21.327", "Si 1.931 5.556 23.684", "Si -3.844 6.666 24.474", "Si -3.844 6.665 26.832", "Si 1.929 1.114 27.612", "Si 1.929 1.118 29.968", "Si 3.854 2.213 30.777", "Si 5.783 1.110 18.183", "Si 5.782 1.110 20.540", "Si 0.007 2.221 21.327", "Si 0.006 2.220 23.685", "Si 1.931 3.334 24.468", "Si 1.930 3.334 26.824", "Si 3.854 4.440 27.617", "Si 3.854 4.436 29.976", "Si -1.921 5.563 30.738", "Si 3.859 4.444 18.184", "Si 3.858 4.444 20.541", "Si -1.917 5.556 21.327", "Si -1.918 5.556 23.684", "Si 0.006 6.666 24.474", "Si 0.005 6.665 26.832", "Si 5.779 1.114 27.612", "Si 5.779 1.118 29.968", "Si 0.004 2.213 30.777", "Si 1.928 5.552 33.089", "Si 3.853 6.650 33.889", "Si 3.854 6.508 36.248", "Si 1.929 1.112 36.905", "Si 3.853 2.230 33.144", "Si -1.921 3.356 33.908", "Si -1.919 3.413 36.254", "Si 0.005 4.318 37.330", "Si -1.921 5.552 33.089", "Si 0.003 6.650 33.889", "Si 0.005 6.508 36.248", "Si 5.778 1.112 36.905", "Si 0.004 2.230 33.144", "Si 1.928 3.356 33.908", "Si 1.931 3.412 36.254", "Si 3.854 4.318 37.329", "Ti 3.850 0.191 38.874", "Ti 1.938 0.978 41.368", "Ti 1.942 4.368 42.406", "Ti 3.853 3.527 39.925", "Si 0.012 5.848 41.343", "Si 1.928 2.022 39.066", "Si 1.931 5.351 39.881", "Si 3.861 2.545 42.335", "Ti 3.857 0.167 43.737", "Si 1.935 2.013 43.801", "Ti 0.000 0.191 38.874", "Ti 5.788 0.978 41.368", "Ti -1.908 4.368 42.406", "Ti 0.004 3.527 39.925", "Si 3.862 5.848 41.343", "Si 5.778 2.022 39.066", "Si -1.918 5.351 39.881", "Si 0.011 2.545 42.335", "Ti 0.007 0.167 43.737", "Si 5.784 2.013 43.801", "Ti 1.942 1.039 46.177", "Ti 1.941 4.378 47.307", "Ti 3.857 3.505 44.856", "Si 0.013 5.871 46.235", "Si 1.935 5.334 44.803", "Si 3.862 2.540 47.241", "Ti 3.855 0.166 48.613", "Ti 1.939 1.039 51.080", "Ti 1.932 4.351 52.161", "Ti 3.854 3.508 49.744", "Si 0.008 5.880 51.119", "Si 1.933 2.002 48.684", "Si 1.932 5.345 49.681", "Si 3.856 2.541 52.131", "Ti 3.848 0.161 53.492", "Ti 3.848 3.495 54.625", "Si 1.923 2.001 53.554", "Si 1.923 5.335 54.562", "Ti 5.791 1.040 46.176", "Ti -1.909 4.378 47.307", "Ti 0.008 3.505 44.856", "Si 3.863 5.871 46.235", "Si -1.915 5.334 44.803", "Si 0.012 2.540 47.241", "Ti 0.005 0.166 48.613", "Ti 5.789 1.039 51.080", "Ti -1.917 4.351 52.161", "Ti 0.005 3.508 49.744", "Si 3.858 5.880 51.119", "Si 5.782 2.002 48.684", "Si -1.917 5.345 49.681", "Si 0.007 2.541 52.131", "Ti -0.002 0.161 53.492", "Ti -0.002 3.495 54.625", "Si 5.773 2.001 53.554", "Si -1.926 5.335 54.562"], "doped": ["Si -1.911 3.332 7.985", "Si 0.014 4.444 8.745", "Si 0.010 4.444 11.099", "Si 1.934 5.555 11.886", "Si 1.931 5.555 14.242", "Si -3.845 6.667 15.028", "Si -3.848 6.667 17.385", "Si -3.835 6.666 7.986", "Si 1.939 1.110 8.745", "Si 1.935 1.110 11.099", "Si 3.859 2.221 11.886", "Si 3.856 2.221 14.243", "Si -1.920 3.333 15.028", "Si -1.923 3.333 17.385", "Si 1.939 3.333 7.986", "Si 3.864 4.444 8.746", "Si 3.860 4.444 11.100", "Si -1.915 5.555 11.886", "Si -1.919 5.555 14.242", "Si 0.005 6.667 15.028", "Si 0.002 6.667 17.385", "Si 0.014 6.666 7.985", "Si 5.788 1.110 8.745", "Si 5.785 1.110 11.099", "Si 0.010 2.221 11.886", "Si 0.006 2.221 14.242", "Si 1.930 3.333 15.028", "Si 1.926 3.333 17.385", "H -1.911 3.333 6.491", "H -3.835 6.666 6.491", "H 1.939 3.333 6.491", "H 0.014 6.666 6.490", "Si 1.925 1.111 18.170", "Si 1.922 1.111 20.527", "Si 3.846 2.222 21.314", "Si 3.843 2.222 23.671", "Si -1.933 3.335 24.454", "Si -1.935 3.336 26.810", "Si -0.011 4.442 27.601", "Si -0.014 4.439 29.960", "Si 1.910 5.566 30.722", "Si 0.001 4.444 18.172", "Si -0.003 4.444 20.529", "Si 1.921 5.557 21.314", "Si 1.918 5.557 23.671", "Si -3.857 6.667 24.459", "Si -3.860 6.667 26.818", "Si 1.913 1.116 27.598", "Si 1.910 1.120 29.953", "Si 3.835 2.216 30.760", "Si 5.775 1.111 18.171", "Si 5.772 1.111 20.527", "Si -0.004 2.222 21.314", "Si -0.007 2.222 23.671", "Si 1.917 3.335 24.454", "Si 1.914 3.336 26.810", "Si 3.838 4.442 27.601", "Si 3.835 4.439 29.960", "Si -1.940 5.566 30.722", "Si 3.850 4.444 18.171", "Si 3.847 4.444 20.529", "Si -1.929 5.557 21.314", "Si -1.932 5.557 23.670", "Si -0.008 6.667 24.459", "Si -0.011 6.667 26.818", "Si 5.763 1.116 27.597", "Si 5.760 1.120 29.952", "Si -0.015 2.216 30.761", "Si 1.907 5.556 33.073", "Si 3.831 6.654 33.873", "Si 3.834 6.511 36.231", "Si 1.907 1.112 36.889", "Si 3.832 2.234 33.126", "Si -1.943 3.360 33.892", "Si -1.943 3.416 36.238", "Si -0.017 4.325 37.307", "Si -1.943 5.556 33.072", "Si -0.019 6.654 33.871", "Si -0.012 6.513 36.229", "Si 5.758 1.114 36.888", "Si -0.018 2.233 33.127", "Si 1.906 3.358 33.890", "Si 1.907 3.412 36.235", "Si 3.829 4.321 37.309", "Ti 3.827 0.197 38.856", "Ti 1.932 0.980 41.346", "Ti 1.937 4.395 42.412", "Ti 3.822 3.523 39.910", "Si -0.061 5.830 41.258", "Si 1.905 2.022 39.050", "Si 1.912 5.342 39.863", "Si 3.855 2.549 42.326", "Ti 3.862 0.159 43.722", "Si 1.932 2.014 43.789", "Ti -0.035 0.198 38.858", "Ti 5.779 0.974 41.356", "Ti -1.903 4.380 42.393", "Ti -0.017 3.526 39.910", "Si 3.864 5.847 41.315", "Si 5.749 2.028 39.050", "Si -1.965 5.334 39.819", "Si 0.004 2.539 42.328", "Ti 0.014 0.165 43.734", "Si 5.787 2.038 43.800", "Ti 1.940 1.051 46.172", "Ti 1.938 4.384 47.315", "Ti 3.851 3.503 44.849", "Si 0.007 5.876 46.236", "Si 1.940 5.324 44.838", "Si 3.862 2.543 47.239", "Ti 3.855 0.168 48.612", "Ti 1.939 1.041 51.080", "Ti 1.932 4.351 52.161", "Ti 3.852 3.509 49.745", "Si 0.007 5.881 51.120", "Si 1.931 2.002 48.683", "Si 1.931 5.349 49.684", "Si 3.856 2.542 52.132", "Ti 3.848 0.161 53.492", "Ti 3.848 3.495 54.625", "Si 1.923 2.001 53.555", "Si 1.923 5.335 54.562", "Ti 5.795 1.044 46.168", "Ti -1.908 4.382 47.306", "Ti 0.008 3.506 44.853", "Si 3.870 5.874 46.241", "Si -1.916 5.334 44.800", "Si 0.012 2.542 47.240", "Ti 0.004 0.168 48.613", "Ti 5.788 1.041 51.080", "Ti -1.918 4.351 52.161", "Ti 0.003 3.509 49.745", "Si 3.857 5.881 51.121", "Si 5.781 2.003 48.682", "Si -1.919 5.348 49.681", "Si 0.006 2.541 52.132", "Ti -0.002 0.161 53.492", "Ti -0.002 3.495 54.625", "Si 5.773 2.001 53.555", "Si -1.926 5.335 54.562", "H 1.364 6.256 42.553"]}, "run_times": ["r²SCAN relaxation in our DFT code, 32 runs (140 to 141 atoms): 146 to 957 s each on 16 vCPUs (AMD EPYC).", "search of the dopant's sites with the learned potential PET-MAD (140 atoms): 537 s on 16 vCPUs (AMD EPYC).", "r²SCAN single point in our DFT code, 23 runs (2 to 141 atoms): 3 to 848 s each on 16 vCPUs (AMD EPYC).", "run in our DFT code that needed a larger machine (141 atoms): 1,092 s on 16 vCPUs (AMD EPYC).", "r²SCAN relaxation in our DFT code (141 atoms): 435 s on 32 vCPUs (AMD EPYC).", "HSE06 single point in our DFT code, 10 runs (140 to 141 atoms): 192 to 558 s each on 32 vCPUs (AMD EPYC).", "r²SCAN relaxation in our DFT code, 4 runs (560 to 561 atoms): 638 to 2,926 s each on 60 vCPUs (AMD EPYC, Intel Xeon).", "r²SCAN single point in our DFT code, 4 runs (560 to 561 atoms): 340 to 1,840 s each on 60 vCPUs (AMD EPYC, Intel Xeon).", "run in our DFT code that needed a larger machine (561 atoms): 969 s on 60 vCPUs (AMD EPYC).", "r²SCAN band edges of a bulk crystal in our DFT code, 2 runs (2 atoms): 5 s each on 16 vCPUs (AMD EPYC).", "HSE06 band edges of a bulk crystal in our DFT code (2 atoms): 7 s on 16 vCPUs (AMD EPYC)."]}